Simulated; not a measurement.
{"formula": "SrO2", "space_group": "C2/c", "property": "Bader charges", "method": {"name": "r²SCAN, with Bader's analysis of the density", "program": "our DFT code", "known_error": "In our tests on over 100 crystals, our DFT code's and VASP's mean charges of an element differed by 0.01 e in the median, and by about 0.3 e at most, in perchlorates, where our DFT code's match a calculation with all the electrons."}, "notes": ["A Bader charge is not an oxidation state: in a salt it's usually smaller, and in an alloy it also counts how the atoms share the space.", "Our own script averages the atoms' charges, and gives any maximum of the density on a bond between two like atoms of a non-metal or metalloid to those atoms.", "The remaining notes are on the crystal's structure and ground state.", "The gap in r²SCAN is typically 20 to 30% too narrow, by our tests."], "structure": {"cell": {"a": 7.241, "b": 3.811, "c": 7.443, "beta": 118.89}, "sites": [["Sr", "4e", 0, 0.1621, 0.25], ["O", "8f", 0.2347, 0.1639, 0.082]], "relaxed_in": "r²SCAN", "starting_structure": "a calculated one from the Open Quantum Materials Database"}, "values": {"mean_charges_e": {"Sr": 1.63, "O": -0.81}, "mean_basin_volumes_Å3": {"Sr": 16.5, "O": 14.2}}, "ground_state": {"method": "r²SCAN", "program": "our DFT code", "energy_above_hull_meV_per_atom": 6, "magnetic_order": "none"}, "notes_on_the_results": {"notes": ["The remaining notes are on the crystal's structure and ground state.", "The crystal lies 6 meV per atom above another structure of this formula, one from OQMD in space group C2/c too but with its atoms arranged differently."]}, "run_times": {"this_property": ["Our DFT code, r²SCAN single point with Bader charges (6 atoms, 450 k-points): 8 s on 4 vCPUs (AMD EPYC)."]}}